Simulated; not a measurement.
{"formula": "AgBiSnSe3", "space_group": "P2_1/m", "property": "band gap under pressure", "method": {"name": "r²SCAN+rVV10, from cells of slightly less and more volume with the shape and atoms relaxed, at 0 K", "program": "dft", "known_error": "In our tests of r²SCAN on nine mostly stiff crystals without moments, the gap's dE/d ln V was on average 1.0 eV from the measured one and its dE/dP 7 meV per GPa, though a soft crystal's error per GPa can be many times that."}, "notes": ["The remaining notes are on the crystal's structure and ground state.", "The ground state's two gaps alone don't show whether spin–orbit coupling has inverted the bands.", "r²SCAN+rVV10 puts Cu's and Ag's filled d levels too high, so such a compound's gap is typically 0.6 to 1.1 eV too narrow, and can close.", "With spin–orbit coupling a gap in r²SCAN+rVV10 is usually too narrow, unless the bands are inverted, so it needn't be nearer the real one than the gap without."], "caution": "Some of these results are doubtful; see the notes after them.", "values": {"gap_slope_with_pressure_meV_per_GPa": -2.8, "gap_slope_with_log_volume_eV": 0.08, "least_direct_gap_slope_with_log_volume_eV": 0.23, "hydrostatic_bulk_modulus_GPa": 30.4}, "structure": {"cell": {"a": 8.428, "b": 4.086, "c": 9.283, "beta": 100.88}, "sites": [["Ag", "2e", 0.0748, 0.25, 0.0917], ["Bi", "2e", 0.6856, 0.25, 0.6406], ["Sn", "2e", 0.2135, 0.25, 0.7761], ["Se", "2e", 0.0866, 0.25, 0.3781], ["Se", "2e", 0.5778, 0.25, 0.3339], ["Se", "2e", 0.7378, 0.25, 0.9915]], "relaxed_in": "r²SCAN+rVV10", "starting_structure": "a calculated one from the Alexandria database"}, "ground_state": {"method": "r²SCAN+rVV10", "program": "dft", "energy_above_hull_meV_per_atom": 74, "band_gap_eV": 0.98, "band_gap_with_spin_orbit_eV": 0.71, "magnetic_order": "none"}, "notes_on_the_results": {"notes": ["With 2% less and more volume (steps of 0.02 in ln V), and the shape and atoms relaxed, the pressure changes by +0.68 and −0.54 GPa, which is a bulk modulus of 30.4 GPa. Each 1% of volume changes a by 0.88%, b by 0.00% and c by 0.01%, and the angles too.", "The r²SCAN+rVV10 gap changes by +2 meV when squeezed and by +5 meV when stretched, so dE/d ln V is 0.08 eV and dE/dP is −2.8 meV per GPa. The two sides differ, so that slope is rough.", "The least direct gap changes by −1 meV when squeezed and by +8 meV when stretched, so its dE/d ln V is 0.23 eV and its dE/dP is −7.5 meV per GPa. The two sides differ, so that slope is rough.", "A small strain leads to a lower energy, so the structure may be unstable, and these results are for it with its symmetry kept.", "A slope of under 1 eV in the volume is within the method's error, so even its sign is unsure.", "Spin–orbit coupling may invert the bands, and these values, which leave it out, could then be far off."]}, "run_times": {"this_property": ["r²SCAN+rVV10 relaxation in a fixed cell, 7 runs (12 atoms, 120 k-points): from 30 s (6 steps) to 40 s (8 steps) on 16 vCPUs (AMD EPYC), summing to 4.0 min.", "r²SCAN+rVV10 single point with band energies, 3 runs (12 atoms, 36 k-points, bands at 50 k-points): 8 to 12 s each on 16 vCPUs (AMD EPYC), summing to 29 s.", "Together these used 72 vCPU-minutes."]}}